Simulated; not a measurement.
{"formula": "Pb", "space_group": "Fm-3m", "property": "relaxed structure and ground state", "method": {"name": "MS2", "program": "VASP 6.6.1", "in_general": "The crystal is relaxed with density functional theory in VASP, a plane-wave PAW code, using MS2, a meta-GGA functional, with spin. DFT starts from a learned potential's guess (PET-MAD or PET-OMat) where that lies near the starting structure, and from the starting structure too where the guess goes far. A few collinear magnetic orders are tried wherever a moment survives, and the relaxation keeps the starting symmetry unless such an order lowers it. All this is at 0 K, for perfectly ordered crystals, without zero-point energy, spin–orbit coupling, a Hubbard U or long-range dispersion forces. VASP gives the energies, forces and stresses, and our own optimiser moves the atoms and the cell, with the stress corrected for the finite cutoff. In our tests, runs on one structure settled in states up to 0.17 eV per atom apart, and volumes were up to 8% too small."}, "values": {"volume_Å3_per_atom": 29.67, "density_g_per_cm3": 11.6, "formation_energy_eV_per_atom": 0.0, "band_gap_eV": 0.0, "magnetic_order": "none"}, "structure": {"cell": {"a": 4.914}, "sites": [["Pb", "4a", 0, 0, 0]], "relaxed_in": "MS2", "starting_structure": "a measured one from the Crystallography Open Database", "before_relaxation": {"space_group": "Fm-3m", "cell": {"a": 4.95}, "sites": [["Pb", "4a", 0, 0, 0]]}}, "measured": ["Measured at an unlisted temperature: a = 4.950 Å (Bouad et al., Journal of Solid State Chemistry 173, 189, 2003; COD 1531228). The relaxed volume is 2.2% smaller."], "notes_on_the_results": {"notes": ["Relaxed Pb: space group Fm-3m, 1 atom in the primitive cell, 29.67 Å³ per atom, 11.60 g/cm³", "Neighbours: Pb has 12 Pb at 3.47 Å [cuboctahedron].", "Formation energy: 0.000 eV per atom, from fcc Pb (space group Fm-3m).", "Magnetism: no moments survive from a start with parallel spins. The first, coarse run had moments, which died in the relaxation.", "Band gap (MS2): none, so it is a metal. The density of states at the Fermi level, averaged over about 0.1 eV, is 0.48 per eV per atom."]}, "run_times": {"this_calculation": ["VASP, MS2 single point (1 atom, 5×5×5 k-mesh, spin-polarised, light settings): 25 s on 4 vCPUs (AMD EPYC).", "The learned potential PET-OMat, finite-difference Hessian to precondition DFT's relaxation, 2 runs (1 atom): 8 to 11 s each on 4 vCPUs (AMD EPYC).", "VASP, MS2 relaxation, 2 runs (1 atom): 89 s (15×15×15 k-mesh, 3 steps) and 2.8 min (11×11×11 k-mesh, spin-polarised, 4 steps) on 4 vCPUs (AMD EPYC).", "VASP, MS2 single point with band energies (1 atom, 11×11×11 k-mesh, bands at 132 k-points): 42 s on 4 vCPUs (AMD EPYC).", "Together these used 23 vCPU-minutes."]}}